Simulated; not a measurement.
{"property": "core-level binding energies and their shifts (XPS)", "surface": "Si(111), with one Cl on each top Si atom", "species": "H2O2 (hydrogen peroxide), after a reaction on the surface. It is split into H2O (with no bond to the surface) and O (bonded to the surface's Si). Within the adsorbate 1 O–O and 1 O–H bonds opened and 1 O–H bond formed. Within the slab 1 Si–Si bond opened.", "structure_from": "r²SCAN+rVV10 in our DFT code relaxed it, after a search with a learned potential. That search was for the whole adsorbate and met this product on the way, so other products may lie lower, and the barrier to it wasn't calculated. In that functional it lies at -4.42 eV from the clean slab and the free adsorbate.", "series": ["Core levels of the products of the adsorption of oxidants on Si(111), with one Cl on each top Si atom, changing the oxidant", "Core levels of the products of the adsorption of H2O2 on Si(111), changing how the surface is ended"], "slab": "The slab was cut from the bulk crystal, with 3 bilayers and an H-capped back. The lowest bilayer and its H are held. Here its cell has 54 Si, 11 H, 9 Cl and 2 O in all, on 1.15 nm², which makes 0.87 of the added species per nm².", "definition": "A binding energy is the energy that takes one electron out of that atom's core shell, with the other electrons relaxed and the nuclei held, as in the main line of an X-ray photoelectron spectrum (XPS). It counts from the clean face's vacuum level, with the substrate's own lines held where they are on the clean face, as spectra are aligned in practice. A measured spectrum counts from the sample's Fermi level, and so lies several eV lower, so it's the distances between the lines here, the substrate's included, that compare with one. A shift is this line less the other, so that a positive one is a higher binding energy. Its initial-state part is the change in the depth of the shell's Kohn–Sham level without a hole, and its final-state part is the rest, which is negative where the hole is better screened. Satellites, multiplets and vibrations are left out.", "method": "Plane-wave PAW DFT in VASP 6.6.1, in r²SCAN, HSE06 and PBEsol, all on that one structure, with a cutoff of 450 eV, real-space projectors, Gaussian smearing of 0.05 eV, a shifted 2×2 mesh, and the Coulomb kernel cut off across the vacuum. The PAW files are Si_GW, H, Cl_GW and O. Each energy is the difference of two self-consistent total energies, with and without the hole (ΔSCF). The hole is spherical and has no spin, and the rest of the core is frozen. The runs have no spin. The electron leaves the slab. Our own classical correction turns the thin slab, with a hole in every cell, into a thick solid with one hole. It treats the hole as a charge in a layered dielectric (after Komsa and Pasquarello, Phys. Rev. Lett. 110, 095505, 2013), whose permittivity is the slab's own answer to a field in r²SCAN. With a hole the bands' fillings are held, with few or no empty bands, so VASP's warnings of too few bands and of their order are expected. The energy is minimised until a step gains under 3 meV, or for at most 16 steps (twice, if those still gain over 30), in PBEsol from the ground state's orbitals, and then in each other functional from the last one's. That aims at the state which grows out of the ground state, though where the hole pulls an empty level down, electrons can drift into it. HSE06 took one point of that mesh, plus r²SCAN's change from there to the whole mesh. Charges are Bader's, from critic2, and count the hole's own. They're only a rough guide to a shift, since a hole makes its atom's basin swell, and the border between two atoms of one element moves easily. So a species' gain of Bader electrons overstates what the hole draws from the slab, most of all where its atom is bonded to the surface. A bond here is a distance within about 0.4 Å of the sum of two covalent radii.", "scale": "The calculation gives only differences, so each functional is made to match one measured line of each element, which no shift depends on: O 1s at 539.9 eV in H2O gas (as given by Ozaki et al., 2016); Si 2p3/2 at 107.1 eV in SiH4 gas (our estimate from the 107.3 eV that Ozaki et al., 2016 give for Si 2p, which we take for the doublet's centre).", "known_errors": "Our lab check was on bare and ended faces of Si, Ge, diamond and SiC, small organic molecules on Si and Ge, and bare III–V faces. r²SCAN missed 31 measured shifts between two lines of one element in one sample by 0.12 eV on average, or 25% of their mean size (HSE06 by 0.12 eV and PBEsol by 0.14 eV), and by 0.6 at most, and had the right sign in 24 of the 25 of 0.2 eV or more. It missed 6 distances between lines of unlike elements by 0.17 eV on average, or 0.06% (HSE06 by 0.16 eV and PBEsol by 0.24 eV), and by 0.3 at most. In a change of those from one species or surface to another it missed by 0.23 eV, or 25% of the changes' mean size. That met our own marks. On the molecules by which we chose the PAW files, r²SCAN's shifts differed on average from those of all-electron PySCF, whose whole core relaxes, by 0.03 eV for O (2%; 8 molecules; 0.05 eV in the final-state part alone) and 0.18 eV for Si (7%; 6 molecules; 0.11 eV in the final-state part alone). In tests on a few insulators and semiconductors, a line moved by 0.03 eV on average and 0.16 at most with the holes twice as far apart, at the same coverage (21 holes, in PBEsol); by 0.03 eV on average and 0.10 at most with a thicker slab (9 holes, in PBEsol); by 0.01 eV on average and 0.08 at most with a finer k-mesh (15 holes, in PBEsol); by 0.03 eV on average and 0.13 at most with a cutoff of 600 eV and exact projectors (9 holes, in r²SCAN). No shift of a surface species from a free molecule was checked against measurements, and such a one also has the error of the face's vacuum level. The lines are for this coverage, and include the field of the species in the other cells. In three PBEsol tests outside metals, a quarter of the coverage moved a line by 0.14 to 0.37 eV, or 14 to 27% of the species' change to the vacuum level. A line also depends on its structure: bonds 0.02 Å shorter moved one molecule's Hf 4f by 0.22 eV.", "substrate": {"about": "Its own lines are of a hole on one atom near the clean slab's middle, which is only 6 Å under its outermost atoms, moved by their initial-state shifts to the mean of that element's atoms there.", "binding_energy_eV": {"Si 2p3/2": {"r²SCAN": 105.07, "HSE06": 105.23, "PBEsol": 105.14}}, "electronic_permittivity_in_the_slab's_middle_in_r²SCAN": 10.9, "change_of_the_vacuum_level_from_the_clean_face's_in_r²SCAN_eV": 0.11}, "lines": [{"line": "O 1s", "atom": "O1", "which_is": "O, bonded to 2 Si of the surface", "atoms_like_it_with_itself": 1, "bond_lengths_ang": {"surface Si": [1.61, 1.63]}, "height_over_the_clean_face's_outermost_heavy_atom_ang": -1.8, "binding_energy_eV": {"r²SCAN": 536.76, "HSE06": 536.74, "PBEsol": 536.74}, "shifts": [{"from": "free H2O2's O bonded to H and O", "eV": {"r²SCAN": -4.11, "HSE06": -4.15, "PBEsol": -4.23}, "initial-state_part_in_r²SCAN_eV": -0.58, "final-state_part_in_r²SCAN_eV": -3.53}], "in_r²SCAN": {"bader_charge_without_and_with_the_hole_e": [-1.64, -0.97], "species'_gain_of_bader_electrons_with_the_hole": 0.32, "correction_for_the_hole's_images_already_included_eV": 2.48}}, {"line": "O 1s", "atom": "O2", "which_is": "O in H2O (which has no bond to the surface), bonded to 2 H", "atoms_like_it_with_itself": 1, "bond_lengths_ang": {"H": [0.96, 0.96]}, "height_over_the_clean_face's_outermost_heavy_atom_ang": 2.4, "binding_energy_eV": {"r²SCAN": 537.96, "HSE06": 537.96, "PBEsol": 537.89}, "shifts": [{"from": "free H2O2's O bonded to H and O", "eV": {"r²SCAN": -2.91, "HSE06": -2.93, "PBEsol": -3.08}, "initial-state_part_in_r²SCAN_eV": -1.86, "final-state_part_in_r²SCAN_eV": -1.05}], "in_r²SCAN": {"bader_charge_without_and_with_the_hole_e": [-1.22, -0.73], "species'_gain_of_bader_electrons_with_the_hole": 0.07, "correction_for_the_hole's_images_already_included_eV": 3.34}}, {"line": "Si 2p3/2", "atom": "Si3", "which_is": "surface Si bonded to 3 Si, and to O of the species", "atoms_like_it_with_itself": 1, "bond_lengths_ang": {"Si": [2.31, 2.31, 2.36], "species O": [1.63]}, "height_over_the_clean_face's_outermost_heavy_atom_ang": -2.8, "binding_energy_eV": {"r²SCAN": 105.53, "HSE06": 105.66, "PBEsol": 105.52}, "shifts": [{"from": "the substrate's own line", "eV": {"r²SCAN": 0.46, "HSE06": 0.44, "PBEsol": 0.38}, "initial-state_part_in_r²SCAN_eV": 0.08, "final-state_part_in_r²SCAN_eV": 0.38}], "in_r²SCAN": {"bader_charge_without_and_with_the_hole_e": [0.82, -0.37], "correction_for_the_hole's_images_already_included_eV": 2.43}}, {"line": "Si 2p3/2", "atom": "Si4", "which_is": "surface Si bonded to Cl and 2 Si, and to O of the species", "atoms_like_it_with_itself": 1, "bond_lengths_ang": {"Cl": [2.05], "Si": [2.32, 2.33], "species O": [1.61]}, "height_over_the_clean_face's_outermost_heavy_atom_ang": -1.8, "binding_energy_eV": {"r²SCAN": 106.48, "HSE06": 106.59, "PBEsol": 106.37}, "shifts": [{"from": "the substrate's own line", "eV": {"r²SCAN": 1.41, "HSE06": 1.37, "PBEsol": 1.24}, "initial-state_part_in_r²SCAN_eV": 0.78, "final-state_part_in_r²SCAN_eV": 0.63}], "in_r²SCAN": {"bader_charge_without_and_with_the_hole_e": [1.57, 0.65], "correction_for_the_hole's_images_already_included_eV": 2.49}}], "agreement_of_the_functionals": {"shifts_whose_sign_they_agree_on": 4, "shifts_whose_sign_they_disagree_on": 0, "their_mean_span": "0.13 eV, or 6% of the shifts' mean size"}, "clean_face's_top_atoms'_binding_energies_in_r²SCAN_eV": ["Si bonded to Cl and 3 Si, 2.1 Å deep: 105.86", "Si bonded to 4 Si, 2.8 Å deep: 104.90"], "structure": {"about": "In Å, with z along the outward normal. The atoms with lines are numbered, and the rest of the species and the slab's nearest atoms follow.", "cell_ang": [[11.531, 0.0, 0.0], [-5.766, 9.986, 0.0], [0.0, 0.0, 24.0]], "atoms": ["O1 0.00 0.00 0.00", "O2 -0.90 -1.21 4.26", "Si3 -1.09 0.67 -1.01", "Si4 1.41 -0.77 0.04", "H -0.42 -1.18 3.42", "H -0.24 -1.48 4.90", "Cl 1.80 -0.96 2.04", "Si -2.92 -0.54 -0.27", "Si -0.93 2.85 -0.26", "Si 3.04 0.54 -0.98", "Si 1.12 -2.84 -0.98", "Si -0.84 0.53 -3.35", "Cl -2.80 -0.55 1.78", "Cl -0.85 -3.84 1.84", "Cl -0.87 2.73 1.79", "Si 4.95 -0.57 -0.25", "Si 3.03 -3.94 -0.25"]}, "run_times": ["the ground state of a slab in VASP, in PBEsol and then r²SCAN, with its answer to a field (76 atoms): 534 s on 16 vCPUs (Intel Xeon).", "the ground state of a slab in VASP, in PBEsol and then r²SCAN and then HSE06 (76 atoms): 759 s on 16 vCPUs (AMD EPYC).", "a core hole of a slab in VASP, in PBEsol and then r²SCAN, 4 runs (76 atoms): 231 to 456 s each on 16 vCPUs (AMD EPYC, Intel Xeon).", "a core hole of a slab in VASP, in PBEsol and then r²SCAN and then HSE06, 4 runs (76 atoms): 313 to 538 s each on 16 vCPUs (AMD EPYC, Intel Xeon)."]}